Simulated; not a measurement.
{"material": "amorphous Al₀.₈Ga₀.₂O₁.₅ on GaN", "family": "amorphous insulators on GaN and silicon carbide", "design": {"channel": "GaN", "host": "Al", "guest": "Ga", "share": 0.2, "nitrogen": 0}, "what": "one periodic stack of amorphous Al₀.₈Ga₀.₂O₁.₅ and GaN(0001), with two interfaces", "formula": "Al40Ga130H18N120O84", "method": "Quenched from the melt with the learned potential PET-MAD, and partly relaxed in r²SCAN with the channel's inner planes held. The barriers use this stack's line-up, HSE06 edges for the channel, and dielectric-dependent PBE0 edges for the vibrating glass. The channel is two mirrored halves, whose backs are capped with hydrogen and face each other across a gap.", "check_against_measurements": {"summary": "Barriers for holes were compared with 18 photoemission values from three groups, mostly of simple oxides on GaN. A change of insulator within one group's values was 0.63 eV off, against 1.03 eV for predicting no change, but among the metal oxides alone it was hardly better than predicting no change. Barriers for electrons failed the same check (1.6 eV off, no better than no change), and oxynitrides, the interface's own dipole and the other properties are unchecked.", "properties": {"barrier for holes": {"bar": "missed, with an error in a change of 0.63 eV, where 0.5 was allowed and predicting no change gives 1.03", "least_change_taken_as_resolved": "0.65 eV"}}, "failed": {"barrier for electrons": "an error in a change of 1.63 eV, against a bar of 0.50 and 1.60 for predicting no change"}}, "known_limit": "Against 12 measured cases on GaN and SiC, ten of this method's conduction edges were within about 0.8 eV, as often high as low. MgO's was about 3 eV too low, and that of an oxide of Al and Ti 1.5 eV too high. So a change in the barrier for electrons between insulators was no better than predicting none.", "caveats": ["By our own rule, a cell is partly crystallised if its cations' strongest Bragg peak is over half a perfect crystal's. Glassy ones have 0.15 to 0.4 of it, and some lie between.", "The hybrid's gaps of these glasses can miss those of real films by about 2 eV either way. Silica's is 9.9 eV against a measured 8.9 (Afanas'ev and Stesmans, 2000), and MgO's barriers on GaN are 2.3 eV for holes and 0.1 for electrons, against a measured 1.2 and 2.8 (Supardan and colleagues, 2019)."], "against_photoemission": "This very pair wasn't compared. In the check's Al₂O₃ on GaN, the insulator's conduction edge over the channel's valence edge is 0.13 eV above the median of 3 series of measurements (whose values span 0.8 eV), and the barrier for holes is within 0.1 eV of the median of 2 series of measurements (whose values span 0.8 eV). This design may miss by another amount.", "quench_ps": 13.8, "partly_crystallised": false, "strongest_bragg_peak_of_the_cations": 0.188, "barriers_ev": {"electrons": 2.273, "holes": 1.173}, "r2scan_gap_at_one_k_point_ev": 1.62, "largest_force_left_ev_angstrom": 0.112, "structure_from_learned_potential": {"lattice_angstrom": [[9.567, 5.524, 0.0], [-9.567, 5.524, 0.0], [0.0, 0.0, 45.461]], "sites_fractional": [["Ga", 0.0022, 0.5027, 0.6152], ["Ga", 0.1668, 0.8314, 0.6179], ["Ga", 0.0017, 0.0039, 0.6154], ["Ga", 0.166, 0.3312, 0.6169], ["Ga", 0.3271, 0.6612, 0.6194], ["Ga", 0.3375, 0.1676, 0.6169], ["Ga", 0.4988, 0.5034, 0.6162], ["Ga", 0.6702, 0.8322, 0.6195], ["Ga", 0.5035, 0.9968, 0.6179], ["Ga", 0.6711, 0.3372, 0.6146], ["Ga", 0.8354, 0.6736, 0.6149], ["Ga", 0.834, 0.1658, 0.617], ["N", 0.1693, 0.6692, 0.6025], ["N", 0.3363, 0.9986, 0.6044], ["N", 0.1717, 0.1683, 0.6026], ["N", 0.3306, 0.4993, 0.6031], ["N", 0.4992, 0.8265, 0.6047], ["N", 0.5021, 0.3357, 0.6024], ["N", 0.6665, 0.6684, 0.6028], ["N", 0.8321, 0.9983, 0.6026], ["N", 0.667, 0.1666, 0.6035], ["N", 0.8357, 0.5051, 0.6018], ["N", 0.0046, 0.8376, 0.6026], ["N", 0.9994, 0.3331, 0.603], ["Ga", 0.1679, 0.6676, 0.56], ["Ga", 0.3338, 0.9996, 0.5607], ["Ga", 0.1677, 0.1672, 0.5598], ["Ga", 0.3327, 0.5004, 0.5603], ["Ga", 0.4998, 0.8314, 0.5612], ["Ga", 0.4999, 0.3337, 0.5598], ["Ga", 0.6664, 0.6675, 0.5599], ["Ga", 0.8325, 0.999, 0.56], ["Ga", 0.6665, 0.1661, 0.5601], ["Ga", 0.8338, 0.5009, 0.5593], ["Ga", 0.0013, 0.8341, 0.5597], ["Ga", 0.9999, 0.333, 0.56], ["N", 0.0, 0.5, 0.546], ["N", 0.1667, 0.8333, 0.546], ["N", 0.0, 0.0, 0.546], ["N", 0.1667, 0.3333, 0.546], ["N", 0.3333, 0.6667, 0.546], ["N", 0.3333, 0.1667, 0.546], ["N", 0.5, 0.5, 0.546], ["N", 0.6667, 0.8333, 0.546], ["N", 0.5, 0.0, 0.546], ["N", 0.6667, 0.3333, 0.546], ["N", 0.8333, 0.6667, 0.546], ["N", 0.8333, 0.1667, 0.546], ["Ga", 0.0, 0.5, 0.5029], ["Ga", 0.1667, 0.8333, 0.5029], ["Ga", 0.0, 0.0, 0.5029], ["Ga", 0.1667, 0.3333, 0.5029], ["Ga", 0.3333, 0.6667, 0.5029], ["Ga", 0.3333, 0.1667, 0.5029], ["Ga", 0.5, 0.5, 0.5029], ["Ga", 0.6667, 0.8333, 0.5029], ["Ga", 0.5, 0.0, 0.5029], ["Ga", 0.6667, 0.3333, 0.5029], ["Ga", 0.8333, 0.6667, 0.5029], ["Ga", 0.8333, 0.1667, 0.5029], ["N", 0.1667, 0.6667, 0.4888], ["N", 0.3333, 1.0, 0.4888], ["N", 0.1667, 0.1667, 0.4888], ["N", 0.3333, 0.5, 0.4888], ["N", 0.5, 0.8333, 0.4888], ["N", 0.5, 0.3333, 0.4888], ["N", 0.6667, 0.6667, 0.4888], ["N", 0.8333, 1.0, 0.4888], ["N", 0.6667, 0.1667, 0.4888], ["N", 0.8333, 0.5, 0.4888], ["N", 0.0, 0.8333, 0.4888], ["N", 1.0, 0.3333, 0.4888], ["Ga", 0.1667, 0.6667, 0.4458], ["Ga", 0.3333, 1.0, 0.4458], ["Ga", 0.1667, 0.1667, 0.4458], ["Ga", 0.3333, 0.5, 0.4458], ["Ga", 0.5, 0.8333, 0.4458], ["Ga", 0.5, 0.3333, 0.4458], ["Ga", 0.6667, 0.6667, 0.4458], ["Ga", 0.8333, 1.0, 0.4458], ["Ga", 0.6667, 0.1667, 0.4458], ["Ga", 0.8333, 0.5, 0.4458], ["Ga", 0.0, 0.8333, 0.4458], ["Ga", 1.0, 0.3333, 0.4458], ["N", 0.0, 0.5, 0.4317], ["N", 0.1667, 0.8333, 0.4317], ["N", 0.0, 0.0, 0.4317], ["N", 0.1667, 0.3333, 0.4317], ["N", 0.3333, 0.6667, 0.4317], ["N", 0.3333, 0.1667, 0.4317], ["N", 0.5, 0.5, 0.4317], ["N", 0.6667, 0.8333, 0.4317], ["N", 0.5, 0.0, 0.4317], ["N", 0.6667, 0.3333, 0.4317], ["N", 0.8333, 0.6667, 0.4317], ["N", 0.8333, 0.1667, 0.4317], ["Ga", 0.0, 0.5, 0.3887], ["Ga", 0.1667, 0.8333, 0.3887], ["Ga", 0.0, 0.0, 0.3887], ["Ga", 0.1667, 0.3333, 0.3887], ["Ga", 0.3333, 0.6667, 0.3887], ["Ga", 0.3333, 0.1667, 0.3887], ["Ga", 0.5, 0.5, 0.3887], ["Ga", 0.6667, 0.8333, 0.3887], ["Ga", 0.5, 0.0, 0.3887], ["Ga", 0.6667, 0.3333, 0.3887], ["Ga", 0.8333, 0.6667, 0.3887], ["Ga", 0.8333, 0.1667, 0.3887], ["N", 0.1667, 0.6667, 0.3746], ["N", 0.3333, 1.0, 0.3746], ["N", 0.1667, 0.1667, 0.3746], ["N", 0.3333, 0.5, 0.3746], ["N", 0.5, 0.8333, 0.3746], ["N", 0.5, 0.3333, 0.3746], ["N", 0.6667, 0.6667, 0.3746], ["N", 0.8333, 1.0, 0.3746], ["N", 0.6667, 0.1667, 0.3746], ["N", 0.8333, 0.5, 0.3746], ["N", 0.0, 0.8333, 0.3746], ["N", 1.0, 0.3333, 0.3746], ["H", 0.3333, 1.0, 0.3521], ["H", 0.1667, 0.1667, 0.3521], ["H", 0.3333, 0.5, 0.3521], ["H", 0.5, 0.8333, 0.3521], ["H", 0.6667, 0.6667, 0.3521], ["H", 0.6667, 0.1667, 0.3521], ["H", 0.8333, 0.5, 0.3521], ["H", 0.0, 0.8333, 0.3521], ["H", 1.0, 0.3333, 0.3521], ["Ga", 0.0043, 0.5008, 0.9999], ["Ga", 0.1691, 0.8352, 0.0011], ["Ga", 0.0044, 0.0017, 0.0028], ["Ga", 0.1699, 0.3348, 0.9979], ["Ga", 0.3305, 0.6657, 0.9994], ["Ga", 0.335, 0.1678, 0.0004], ["Ga", 0.4988, 0.4967, 0.0018], ["Ga", 0.6702, 0.8289, 0.0012], ["Ga", 0.5002, 0.9982, 0.0016], ["Ga", 0.6703, 0.3285, 0.0005], ["Ga", 0.8331, 0.659, 0.001], ["Ga", 0.8313, 0.1612, 0.9994], ["N", 0.1667, 0.6676, 0.0149], ["N", 0.3359, 0.0018, 0.0153], ["N", 0.1687, 0.1708, 0.0149], ["N", 0.3334, 0.5012, 0.0141], ["N", 0.5017, 0.8298, 0.0132], ["N", 0.5048, 0.3323, 0.0139], ["N", 0.6678, 0.6621, 0.0149], ["N", 0.8342, 0.998, 0.0147], ["N", 0.6676, 0.1619, 0.0148], ["N", 0.8357, 0.4955, 0.0147], ["N", 0.9986, 0.8296, 0.0139], ["N", 0.9996, 0.3293, 0.0123], ["Ga", 0.1667, 0.6667, 0.0574], ["Ga", 0.3338, 0.0006, 0.0577], ["Ga", 0.1676, 0.1684, 0.0574], ["Ga", 0.3328, 0.5002, 0.057], ["Ga", 0.4998, 0.8323, 0.0569], ["Ga", 0.5008, 0.3329, 0.0571], ["Ga", 0.6669, 0.666, 0.0576], ["Ga", 0.8333, 0.0002, 0.0575], ["Ga", 0.6671, 0.1662, 0.0575], ["Ga", 0.8339, 0.4993, 0.0574], ["Ga", 0.9998, 0.8324, 0.0574], ["Ga", 0.0003, 0.3326, 0.0563], ["N", 0.0, 0.5, 0.0712], ["N", 0.1667, 0.8333, 0.0712], ["N", 0.0, 0.0, 0.0712], ["N", 0.1667, 0.3333, 0.0712], ["N", 0.3333, 0.6667, 0.0712], ["N", 0.3333, 0.1667, 0.0712], ["N", 0.5, 0.5, 0.0712], ["N", 0.6667, 0.8333, 0.0712], ["N", 0.5, 0.0, 0.0712], ["N", 0.6667, 0.3333, 0.0712], ["N", 0.8333, 0.6667, 0.0712], ["N", 0.8333, 0.1667, 0.0712], ["Ga", 0.0, 0.5, 0.1143], ["Ga", 0.1667, 0.8333, 0.1143], ["Ga", 0.0, 0.0, 0.1143], ["Ga", 0.1667, 0.3333, 0.1143], ["Ga", 0.3333, 0.6667, 0.1143], ["Ga", 0.3333, 0.1667, 0.1143], ["Ga", 0.5, 0.5, 0.1143], ["Ga", 0.6667, 0.8333, 0.1143], ["Ga", 0.5, 0.0, 0.1143], ["Ga", 0.6667, 0.3333, 0.1143], ["Ga", 0.8333, 0.6667, 0.1143], ["Ga", 0.8333, 0.1667, 0.1143], ["N", 0.1667, 0.6667, 0.1283], ["N", 0.3333, 1.0, 0.1283], ["N", 0.1667, 0.1667, 0.1283], ["N", 0.3333, 0.5, 0.1283], ["N", 0.5, 0.8333, 0.1283], ["N", 0.5, 0.3333, 0.1283], ["N", 0.6667, 0.6667, 0.1283], ["N", 0.8333, 1.0, 0.1283], ["N", 0.6667, 0.1667, 0.1283], ["N", 0.8333, 0.5, 0.1283], ["N", 0.0, 0.8333, 0.1283], ["N", 1.0, 0.3333, 0.1283], ["Ga", 0.1667, 0.6667, 0.1714], ["Ga", 0.3333, 1.0, 0.1714], ["Ga", 0.1667, 0.1667, 0.1714], ["Ga", 0.3333, 0.5, 0.1714], ["Ga", 0.5, 0.8333, 0.1714], ["Ga", 0.5, 0.3333, 0.1714], ["Ga", 0.6667, 0.6667, 0.1714], ["Ga", 0.8333, 1.0, 0.1714], ["Ga", 0.6667, 0.1667, 0.1714], ["Ga", 0.8333, 0.5, 0.1714], ["Ga", 0.0, 0.8333, 0.1714], ["Ga", 1.0, 0.3333, 0.1714], ["N", 0.0, 0.5, 0.1855], ["N", 0.1667, 0.8333, 0.1855], ["N", 0.0, 0.0, 0.1855], ["N", 0.1667, 0.3333, 0.1855], ["N", 0.3333, 0.6667, 0.1855], ["N", 0.3333, 0.1667, 0.1855], ["N", 0.5, 0.5, 0.1855], ["N", 0.6667, 0.8333, 0.1855], ["N", 0.5, 0.0, 0.1855], ["N", 0.6667, 0.3333, 0.1855], ["N", 0.8333, 0.6667, 0.1855], ["N", 0.8333, 0.1667, 0.1855], ["Ga", 0.0, 0.5, 0.2285], ["Ga", 0.1667, 0.8333, 0.2285], ["Ga", 0.0, 0.0, 0.2285], ["Ga", 0.1667, 0.3333, 0.2285], ["Ga", 0.3333, 0.6667, 0.2285], ["Ga", 0.3333, 0.1667, 0.2285], ["Ga", 0.5, 0.5, 0.2285], ["Ga", 0.6667, 0.8333, 0.2285], ["Ga", 0.5, 0.0, 0.2285], ["Ga", 0.6667, 0.3333, 0.2285], ["Ga", 0.8333, 0.6667, 0.2285], ["Ga", 0.8333, 0.1667, 0.2285], ["N", 0.1667, 0.6667, 0.2426], ["N", 0.3333, 1.0, 0.2426], ["N", 0.1667, 0.1667, 0.2426], ["N", 0.3333, 0.5, 0.2426], ["N", 0.5, 0.8333, 0.2426], ["N", 0.5, 0.3333, 0.2426], ["N", 0.6667, 0.6667, 0.2426], ["N", 0.8333, 1.0, 0.2426], ["N", 0.6667, 0.1667, 0.2426], ["N", 0.8333, 0.5, 0.2426], ["N", 0.0, 0.8333, 0.2426], ["N", 1.0, 0.3333, 0.2426], ["H", 0.3333, 1.0, 0.265], ["H", 0.1667, 0.1667, 0.265], ["H", 0.3333, 0.5, 0.265], ["H", 0.5, 0.8333, 0.265], ["H", 0.6667, 0.6667, 0.265], ["H", 0.6667, 0.1667, 0.265], ["H", 0.8333, 0.5, 0.265], ["H", 0.0, 0.8333, 0.265], ["H", 1.0, 0.3333, 0.265], ["Al", 0.0681, 0.6433, 0.838], ["Al", 0.2518, 0.4704, 0.6797], ["Al", 0.2413, 0.9078, 0.8855], ["O", 0.0523, 0.4283, 0.9048], ["O", 0.6795, 0.1281, 0.7501], ["O", 0.9704, 0.0694, 0.7592], ["O", 0.161, 0.826, 0.6592], ["O", 0.9096, 0.4564, 0.7884], ["O", 0.6952, 0.8385, 0.6609], ["O", 0.891, 0.8378, 0.8666], ["O", 0.2006, 0.8807, 0.9614], ["O", 0.1529, 0.3179, 0.6574], ["O", 0.8747, 0.0877, 0.811], ["Al", 0.0299, 0.0748, 0.7958], ["Al", 0.2931, 0.0978, 0.8351], ["Al", 0.5517, 0.8497, 0.848], ["Al", 0.7593, 0.3952, 0.822], ["O", 0.8874, 0.2597, 0.8619], ["O", 0.8249, 0.0471, 0.7057], ["O", 0.1412, 0.97, 0.907], ["Al", 0.0867, 0.5198, 0.7832], ["O", 0.3417, 0.4821, 0.7116], ["Al", 0.7478, 0.739, 0.6864], ["Ga", 0.0176, 0.7567, 0.7732], ["Al", 0.7578, 0.8082, 0.8903], ["O", 0.4698, 0.5185, 0.8622], ["O", 0.9026, 0.5018, 0.847], ["O", 0.5554, 0.9049, 0.7088], ["Al", 0.7666, 0.9007, 0.7975], ["O", 0.8439, 0.68, 0.7595], ["O", 0.8461, 0.6974, 0.6562], ["O", 0.5058, 0.512, 0.9609], ["O", 0.3869, 0.7021, 0.8571], ["O", 0.9904, 0.5269, 0.6546], ["Al", 0.3371, 0.855, 0.9454], ["Al", 0.6894, 0.9861, 0.6782], ["Al", 0.5094, 0.085, 0.7423], ["O", 0.3851, 0.1939, 0.6567], ["O", 0.3193, 0.9912, 0.8116], ["O", 0.8204, 0.4694, 0.9079], ["O", 0.3691, 0.2773, 0.8435], ["Al", 0.355, 0.4137, 0.937], ["O", 0.006, 0.513, 0.9592], ["O", 0.8755, 0.962, 0.91], ["O", 0.6982, 0.5482, 0.6992], ["O", 0.5313, 0.9749, 0.6576], ["Al", 0.0523, 0.3158, 0.8782], ["O", 0.5001, 0.9992, 0.9601], ["O", 0.8306, 0.1397, 0.657], ["O", 0.1832, 0.4469, 0.7649], ["O", 0.9162, 0.8499, 0.7048], ["Al", 0.5259, 0.366, 0.6679], ["Al", 0.4841, 0.4449, 0.8291], ["O", 0.6815, 0.3743, 0.6555], ["O", 0.3716, 0.9338, 0.7572], ["O", 0.7108, 0.3844, 0.7488], ["O", 0.0157, 0.0186, 0.6558], ["O", 0.1146, 0.7788, 0.8627], ["O", 0.7933, 0.1058, 0.9583], ["O", 0.4926, 0.4972, 0.6568], ["O", 0.9553, 0.5922, 0.7043], ["O", 0.9222, 0.8926, 0.8056], ["Al", 0.0312, 0.0094, 0.8844], ["O", 0.3912, 0.5126, 0.8069], ["O", 0.1089, 0.4627, 0.7014], ["O", 0.716, 0.8174, 0.9613], ["O", 0.449, 0.0742, 0.7053], ["O", 0.2568, 0.7554, 0.707], ["Ga", 0.5598, 0.3706, 0.7696], ["Al", 0.841, 0.4785, 0.9443], ["Al", 0.2868, 0.0373, 0.7777], ["Ga", 0.8178, 0.5605, 0.7312], ["O", 0.6392, 0.148, 0.9061], ["O", 0.3169, 0.1856, 0.9612], ["Al", 0.0966, 0.3528, 0.731], ["Ga", 0.9917, 0.1561, 0.6776], ["Ga", 0.0518, 0.8909, 0.6759], ["O", 0.3773, 0.0592, 0.8678], ["O", 0.7307, 0.2354, 0.805], ["O", 0.2035, 0.4028, 0.8562], ["Al", 0.2926, 0.7632, 0.7457], ["O", 0.7104, 0.3103, 0.9609], ["O", 0.3616, 0.3189, 0.9085], ["O", 0.6136, 0.6967, 0.714], ["O", 0.612, 0.8206, 0.8818], ["O", 0.4627, 0.3265, 0.7044], ["O", 0.2757, 0.621, 0.6592], ["Al", 0.1165, 0.6145, 0.6848], ["O", 0.7102, 0.9079, 0.7609], ["O", 0.1293, 0.6707, 0.7625], ["Al", 0.5774, 0.8031, 0.736], ["Ga", 0.0443, 0.0078, 0.7301], ["O", 0.1661, 0.5777, 0.8186], ["Al", 0.8213, 0.0855, 0.7435], ["Al", 0.5095, 0.5054, 0.7151], ["O", 0.1027, 0.192, 0.886], ["Al", 0.8304, 0.3827, 0.878], ["O", 0.6163, 0.0314, 0.8486], ["Al", 0.3701, 0.5298, 0.7681], ["Al", 0.9998, 0.8461, 0.837], ["Al", 0.4733, 0.6423, 0.8878], ["Al", 0.6682, 0.6446, 0.9465], ["O", 0.6697, 0.2993, 0.8566], ["O", 0.4435, 0.1852, 0.7615], ["O", 0.6179, 0.4304, 0.8088], ["O", 0.2091, 0.1395, 0.7967], ["O", 0.3503, 0.5554, 0.9163], ["Al", 0.781, 0.1516, 0.8317], ["O", 0.9285, 0.2802, 0.748], ["O", 0.095, 0.2079, 0.7127], ["Ga", 0.1704, 0.519, 0.9356], ["O", 0.324, 0.8504, 0.9087], ["Ga", 0.4055, 0.9021, 0.6886], ["Ga", 0.1774, 0.0287, 0.9448], ["Al", 0.7962, 0.2981, 0.7673], ["Al", 0.5594, 0.1291, 0.8719], ["Al", 0.8489, 0.9848, 0.9464], ["O", 0.6245, 0.8103, 0.819], ["O", 0.0096, 0.0139, 0.9619], ["O", 0.2998, 0.6888, 0.9599], ["Al", 0.3004, 0.5531, 0.8352], ["O", 0.1246, 0.9336, 0.7577], ["O", 0.0195, 0.7313, 0.8126], ["Al", 0.3493, 0.1502, 0.6951], ["O", 0.1804, 0.0271, 0.7024], ["O", 0.494, 0.4823, 0.7552], ["O", 0.7978, 0.6066, 0.9606], ["O", 0.4135, 0.7006, 0.7547], ["O", 0.6508, 0.6538, 0.9095], ["Ga", 0.8382, 0.5319, 0.6711], ["Al", 0.6565, 0.142, 0.9429], ["O", 0.2016, 0.3844, 0.9582], ["O", 0.1207, 0.0178, 0.8496], ["Al", 0.3001, 0.3256, 0.8742]]}, "structure_after_r2scan": {"lattice_angstrom": [[9.567, 5.524, 0.0], [-9.567, 5.524, 0.0], [0.0, 0.0, 45.461]], "sites_fractional": [["Ga", 0.0007, 0.5041, 0.6155], ["Ga", 0.165, 0.8324, 0.6181], ["Ga", 0.0002, 0.0049, 0.6155], ["Ga", 0.1647, 0.3323, 0.6169], ["Ga", 0.3256, 0.6619, 0.6194], ["Ga", 0.3364, 0.1688, 0.617], ["Ga", 0.498, 0.5043, 0.6159], ["Ga", 0.6685, 0.833, 0.6194], ["Ga", 0.5015, 0.9975, 0.6178], ["Ga", 0.6693, 0.3378, 0.6149], ["Ga", 0.8337, 0.6741, 0.6152], ["Ga", 0.8323, 0.1666, 0.6168], ["N", 0.1678, 0.6704, 0.6026], ["N", 0.3348, 0.9996, 0.6044], ["N", 0.1706, 0.1693, 0.6026], ["N", 0.3295, 0.5002, 0.6031], ["N", 0.498, 0.8275, 0.6046], ["N", 0.5009, 0.3363, 0.6023], ["N", 0.6658, 0.6698, 0.6026], ["N", 0.8307, 0.9991, 0.6024], ["N", 0.6653, 0.1674, 0.6034], ["N", 0.8341, 0.5057, 0.6019], ["N", 0.0029, 0.8383, 0.6026], ["N", 0.9981, 0.3344, 0.603], ["Ga", 0.1678, 0.6677, 0.5602], ["Ga", 0.3336, 0.9997, 0.5608], ["Ga", 0.1677, 0.1674, 0.56], ["Ga", 0.3325, 0.5004, 0.5603], ["Ga", 0.4996, 0.8314, 0.5612], ["Ga", 0.4998, 0.3338, 0.5598], ["Ga", 0.6664, 0.6677, 0.56], ["Ga", 0.8323, 0.9991, 0.56], ["Ga", 0.6664, 0.1663, 0.5602], ["Ga", 0.8337, 0.501, 0.5595], ["Ga", 0.0011, 0.8342, 0.5599], ["Ga", 0.9998, 0.3333, 0.5602], ["N", 0.0, 0.5, 0.546], ["N", 0.1667, 0.8333, 0.546], ["N", 0.0, 0.0, 0.546], ["N", 0.1667, 0.3333, 0.546], ["N", 0.3333, 0.6667, 0.546], ["N", 0.3333, 0.1667, 0.546], ["N", 0.5, 0.5, 0.546], ["N", 0.6667, 0.8333, 0.546], ["N", 0.5, 0.0, 0.546], ["N", 0.6667, 0.3333, 0.546], ["N", 0.8333, 0.6667, 0.546], ["N", 0.8333, 0.1667, 0.546], ["Ga", 0.0, 0.5, 0.5029], ["Ga", 0.1667, 0.8333, 0.5029], ["Ga", 0.0, 0.0, 0.5029], ["Ga", 0.1667, 0.3333, 0.5029], ["Ga", 0.3333, 0.6667, 0.5029], ["Ga", 0.3333, 0.1667, 0.5029], ["Ga", 0.5, 0.5, 0.5029], ["Ga", 0.6667, 0.8333, 0.5029], ["Ga", 0.5, 0.0, 0.5029], ["Ga", 0.6667, 0.3333, 0.5029], ["Ga", 0.8333, 0.6667, 0.5029], ["Ga", 0.8333, 0.1667, 0.5029], ["N", 0.1667, 0.6667, 0.4888], ["N", 0.3333, 1.0, 0.4888], ["N", 0.1667, 0.1667, 0.4888], ["N", 0.3333, 0.5, 0.4888], ["N", 0.5, 0.8333, 0.4888], ["N", 0.5, 0.3333, 0.4888], ["N", 0.6667, 0.6667, 0.4888], ["N", 0.8333, 1.0, 0.4888], ["N", 0.6667, 0.1667, 0.4888], ["N", 0.8333, 0.5, 0.4888], ["N", 0.0, 0.8333, 0.4888], ["N", 1.0, 0.3333, 0.4888], ["Ga", 0.1667, 0.6667, 0.4458], ["Ga", 0.3333, 1.0, 0.4458], ["Ga", 0.1667, 0.1667, 0.4458], ["Ga", 0.3333, 0.5, 0.4458], ["Ga", 0.5, 0.8333, 0.4458], ["Ga", 0.5, 0.3333, 0.4458], ["Ga", 0.6667, 0.6667, 0.4458], ["Ga", 0.8333, 1.0, 0.4458], ["Ga", 0.6667, 0.1667, 0.4458], ["Ga", 0.8333, 0.5, 0.4458], ["Ga", 0.0, 0.8333, 0.4458], ["Ga", 1.0, 0.3333, 0.4458], ["N", 0.0, 0.5, 0.4317], ["N", 0.1667, 0.8333, 0.4317], ["N", 0.0, 0.0, 0.4317], ["N", 0.1667, 0.3333, 0.4317], ["N", 0.3333, 0.6667, 0.4317], ["N", 0.3333, 0.1667, 0.4317], ["N", 0.5, 0.5, 0.4317], ["N", 0.6667, 0.8333, 0.4317], ["N", 0.5, 0.0, 0.4317], ["N", 0.6667, 0.3333, 0.4317], ["N", 0.8333, 0.6667, 0.4317], ["N", 0.8333, 0.1667, 0.4317], ["Ga", 0.0, 0.5, 0.3887], ["Ga", 0.1667, 0.8333, 0.3887], ["Ga", 0.0, 0.0, 0.3887], ["Ga", 0.1667, 0.3333, 0.3887], ["Ga", 0.3333, 0.6667, 0.3887], ["Ga", 0.3333, 0.1667, 0.3887], ["Ga", 0.5, 0.5, 0.3887], ["Ga", 0.6667, 0.8333, 0.3887], ["Ga", 0.5, 0.0, 0.3887], ["Ga", 0.6667, 0.3333, 0.3887], ["Ga", 0.8333, 0.6667, 0.3887], ["Ga", 0.8333, 0.1667, 0.3887], ["N", 0.1667, 0.6667, 0.3746], ["N", 0.3333, 1.0, 0.3746], ["N", 0.1667, 0.1667, 0.3746], ["N", 0.3333, 0.5, 0.3746], ["N", 0.5, 0.8333, 0.3746], ["N", 0.5, 0.3333, 0.3746], ["N", 0.6667, 0.6667, 0.3746], ["N", 0.8333, 1.0, 0.3746], ["N", 0.6667, 0.1667, 0.3746], ["N", 0.8333, 0.5, 0.3746], ["N", 0.0, 0.8333, 0.3746], ["N", 1.0, 0.3333, 0.3746], ["H", 0.3333, 1.0, 0.3521], ["H", 0.1667, 0.1667, 0.3521], ["H", 0.3333, 0.5, 0.3521], ["H", 0.5, 0.8333, 0.3521], ["H", 0.6667, 0.6667, 0.3521], ["H", 0.6667, 0.1667, 0.3521], ["H", 0.8333, 0.5, 0.3521], ["H", 0.0, 0.8333, 0.3521], ["H", 1.0, 0.3333, 0.3521], ["Ga", 0.003, 0.5014, 0.9997], ["Ga", 0.1679, 0.8357, 0.0007], ["Ga", 0.0034, 0.0025, 0.0023], ["Ga", 0.1692, 0.3352, 0.9981], ["Ga", 0.3297, 0.6664, 0.9991], ["Ga", 0.3338, 0.1677, 0.0001], ["Ga", 0.4977, 0.4969, 0.0014], ["Ga", 0.6691, 0.8289, 0.0011], ["Ga", 0.4992, 0.9986, 0.0013], ["Ga", 0.6694, 0.3289, 0.0004], ["Ga", 0.832, 0.6594, 0.0007], ["Ga", 0.8302, 0.1616, 0.9991], ["N", 0.1659, 0.6682, 0.0148], ["N", 0.3352, 0.0019, 0.0152], ["N", 0.1679, 0.1708, 0.015], ["N", 0.3331, 0.5021, 0.0141], ["N", 0.5013, 0.8304, 0.0132], ["N", 0.5037, 0.3325, 0.0138], ["N", 0.6669, 0.6624, 0.0148], ["N", 0.8333, 0.9986, 0.0145], ["N", 0.667, 0.1622, 0.0147], ["N", 0.8347, 0.496, 0.0147], ["N", 0.9977, 0.8303, 0.0137], ["N", 0.9986, 0.3298, 0.0122], ["Ga", 0.1665, 0.6668, 0.0572], ["Ga", 0.3337, 0.0007, 0.0575], ["Ga", 0.1674, 0.1684, 0.0573], ["Ga", 0.3328, 0.5003, 0.0569], ["Ga", 0.4997, 0.8324, 0.0568], ["Ga", 0.5006, 0.3329, 0.0569], ["Ga", 0.6668, 0.666, 0.0575], ["Ga", 0.8333, 0.0003, 0.0573], ["Ga", 0.667, 0.1661, 0.0573], ["Ga", 0.8338, 0.4994, 0.0572], ["Ga", 0.9997, 0.8325, 0.0571], ["Ga", 0.0001, 0.3326, 0.0561], ["N", 0.0, 0.5, 0.0712], ["N", 0.1667, 0.8333, 0.0712], ["N", 0.0, 0.0, 0.0712], ["N", 0.1667, 0.3333, 0.0712], ["N", 0.3333, 0.6667, 0.0712], ["N", 0.3333, 0.1667, 0.0712], ["N", 0.5, 0.5, 0.0712], ["N", 0.6667, 0.8333, 0.0712], ["N", 0.5, 0.0, 0.0712], ["N", 0.6667, 0.3333, 0.0712], ["N", 0.8333, 0.6667, 0.0712], ["N", 0.8333, 0.1667, 0.0712], ["Ga", 0.0, 0.5, 0.1143], ["Ga", 0.1667, 0.8333, 0.1143], ["Ga", 0.0, 0.0, 0.1143], ["Ga", 0.1667, 0.3333, 0.1143], ["Ga", 0.3333, 0.6667, 0.1143], ["Ga", 0.3333, 0.1667, 0.1143], ["Ga", 0.5, 0.5, 0.1143], ["Ga", 0.6667, 0.8333, 0.1143], ["Ga", 0.5, 0.0, 0.1143], ["Ga", 0.6667, 0.3333, 0.1143], ["Ga", 0.8333, 0.6667, 0.1143], ["Ga", 0.8333, 0.1667, 0.1143], ["N", 0.1667, 0.6667, 0.1283], ["N", 0.3333, 1.0, 0.1283], ["N", 0.1667, 0.1667, 0.1283], ["N", 0.3333, 0.5, 0.1283], ["N", 0.5, 0.8333, 0.1283], ["N", 0.5, 0.3333, 0.1283], ["N", 0.6667, 0.6667, 0.1283], ["N", 0.8333, 1.0, 0.1283], ["N", 0.6667, 0.1667, 0.1283], ["N", 0.8333, 0.5, 0.1283], ["N", 0.0, 0.8333, 0.1283], ["N", 1.0, 0.3333, 0.1283], ["Ga", 0.1667, 0.6667, 0.1714], ["Ga", 0.3333, 1.0, 0.1714], ["Ga", 0.1667, 0.1667, 0.1714], ["Ga", 0.3333, 0.5, 0.1714], ["Ga", 0.5, 0.8333, 0.1714], ["Ga", 0.5, 0.3333, 0.1714], ["Ga", 0.6667, 0.6667, 0.1714], ["Ga", 0.8333, 1.0, 0.1714], ["Ga", 0.6667, 0.1667, 0.1714], ["Ga", 0.8333, 0.5, 0.1714], ["Ga", 0.0, 0.8333, 0.1714], ["Ga", 1.0, 0.3333, 0.1714], ["N", 0.0, 0.5, 0.1855], ["N", 0.1667, 0.8333, 0.1855], ["N", 0.0, 0.0, 0.1855], ["N", 0.1667, 0.3333, 0.1855], ["N", 0.3333, 0.6667, 0.1855], ["N", 0.3333, 0.1667, 0.1855], ["N", 0.5, 0.5, 0.1855], ["N", 0.6667, 0.8333, 0.1855], ["N", 0.5, 0.0, 0.1855], ["N", 0.6667, 0.3333, 0.1855], ["N", 0.8333, 0.6667, 0.1855], ["N", 0.8333, 0.1667, 0.1855], ["Ga", 0.0, 0.5, 0.2285], ["Ga", 0.1667, 0.8333, 0.2285], ["Ga", 0.0, 0.0, 0.2285], ["Ga", 0.1667, 0.3333, 0.2285], ["Ga", 0.3333, 0.6667, 0.2285], ["Ga", 0.3333, 0.1667, 0.2285], ["Ga", 0.5, 0.5, 0.2285], ["Ga", 0.6667, 0.8333, 0.2285], ["Ga", 0.5, 0.0, 0.2285], ["Ga", 0.6667, 0.3333, 0.2285], ["Ga", 0.8333, 0.6667, 0.2285], ["Ga", 0.8333, 0.1667, 0.2285], ["N", 0.1667, 0.6667, 0.2426], ["N", 0.3333, 1.0, 0.2426], ["N", 0.1667, 0.1667, 0.2426], ["N", 0.3333, 0.5, 0.2426], ["N", 0.5, 0.8333, 0.2426], ["N", 0.5, 0.3333, 0.2426], ["N", 0.6667, 0.6667, 0.2426], ["N", 0.8333, 1.0, 0.2426], ["N", 0.6667, 0.1667, 0.2426], ["N", 0.8333, 0.5, 0.2426], ["N", 0.0, 0.8333, 0.2426], ["N", 1.0, 0.3333, 0.2426], ["H", 0.3333, 1.0, 0.265], ["H", 0.1667, 0.1667, 0.265], ["H", 0.3333, 0.5, 0.265], ["H", 0.5, 0.8333, 0.265], ["H", 0.6667, 0.6667, 0.265], ["H", 0.6667, 0.1667, 0.265], ["H", 0.8333, 0.5, 0.265], ["H", 0.0, 0.8333, 0.265], ["H", 1.0, 0.3333, 0.265], ["Al", 0.0513, 0.6394, 0.838], ["Al", 0.2431, 0.4712, 0.6798], ["Al", 0.23, 0.9019, 0.8854], ["O", 0.0429, 0.4228, 0.9063], ["O", 0.6687, 0.1284, 0.7502], ["O", 0.9599, 0.0703, 0.7587], ["O", 0.1575, 0.8294, 0.6593], ["O", 0.8986, 0.4566, 0.7878], ["O", 0.6896, 0.8384, 0.6608], ["O", 0.8777, 0.8354, 0.866], ["O", 0.198, 0.8826, 0.9611], ["O", 0.1467, 0.3195, 0.6572], ["O", 0.8627, 0.089, 0.8107], ["Al", 0.0185, 0.0754, 0.7952], ["Al", 0.2816, 0.0946, 0.8352], ["Al", 0.5399, 0.8487, 0.8478], ["Al", 0.741, 0.3925, 0.8222], ["O", 0.8747, 0.2608, 0.8619], ["O", 0.8169, 0.0475, 0.7055], ["O", 0.1308, 0.9664, 0.9069], ["Al", 0.0749, 0.5184, 0.7828], ["O", 0.3368, 0.4862, 0.711], ["Al", 0.7416, 0.7394, 0.6864], ["Ga", 0.0082, 0.7555, 0.773], ["Al", 0.7467, 0.8065, 0.8901], ["O", 0.4599, 0.5147, 0.8624], ["O", 0.8838, 0.5003, 0.8467], ["O", 0.5478, 0.9041, 0.7085], ["Al", 0.7544, 0.9022, 0.7973], ["O", 0.8344, 0.681, 0.7593], ["O", 0.8414, 0.6981, 0.6562], ["O", 0.5028, 0.5107, 0.9605], ["O", 0.3756, 0.6997, 0.8567], ["O", 0.9869, 0.5323, 0.6546], ["Al", 0.3334, 0.8555, 0.9451], ["Al", 0.6822, 0.9855, 0.6781], ["Al", 0.4991, 0.0857, 0.7424], ["O", 0.3816, 0.1973, 0.6568], ["O", 0.3139, 0.9953, 0.8111], ["O", 0.8098, 0.4667, 0.908], ["O", 0.3528, 0.2733, 0.8435], ["Al", 0.3507, 0.4119, 0.9367], ["O", 0.0025, 0.5138, 0.9593], ["O", 0.8661, 0.9594, 0.9097], ["O", 0.6908, 0.5482, 0.6991], ["O", 0.5257, 0.9757, 0.6575], ["Al", 0.0387, 0.3132, 0.8786], ["O", 0.4971, 0.9994, 0.96], ["O", 0.8247, 0.1387, 0.6566], ["O", 0.1726, 0.4471, 0.7644], ["O", 0.9098, 0.8503, 0.7046], ["Al", 0.5241, 0.3685, 0.6684], ["Al", 0.4673, 0.4404, 0.8291], ["O", 0.678, 0.3742, 0.6556], ["O", 0.3618, 0.9343, 0.7568], ["O", 0.6988, 0.3836, 0.7486], ["O", 0.0117, 0.0202, 0.6558], ["O", 0.1037, 0.7709, 0.8636], ["O", 0.7894, 0.1058, 0.9581], ["O", 0.495, 0.5006, 0.6562], ["O", 0.9479, 0.5923, 0.7047], ["O", 0.9096, 0.8936, 0.805], ["Al", 0.0208, 0.0057, 0.8842], ["O", 0.375, 0.5089, 0.807], ["O", 0.101, 0.4639, 0.7012], ["O", 0.7129, 0.8165, 0.9612], ["O", 0.4428, 0.0763, 0.7051], ["O", 0.2496, 0.7564, 0.707], ["Ga", 0.5476, 0.37, 0.7692], ["Al", 0.8375, 0.4776, 0.9441], ["Al", 0.2763, 0.0385, 0.7776], ["Ga", 0.8087, 0.5602, 0.7314], ["O", 0.6301, 0.1477, 0.906], ["O", 0.3141, 0.1861, 0.9611], ["Al", 0.0846, 0.3526, 0.7308], ["Ga", 0.9846, 0.156, 0.6777], ["Ga", 0.0473, 0.893, 0.6762], ["O", 0.3647, 0.0548, 0.8681], ["O", 0.7176, 0.2357, 0.805], ["O", 0.1922, 0.4045, 0.8573], ["Al", 0.2838, 0.7639, 0.7458], ["O", 0.7075, 0.3099, 0.9609], ["O", 0.3457, 0.3098, 0.9086], ["O", 0.6078, 0.6986, 0.7139], ["O", 0.6007, 0.8177, 0.8814], ["O", 0.4556, 0.3289, 0.7045], ["O", 0.2707, 0.6215, 0.6589], ["Al", 0.1096, 0.6165, 0.6852], ["O", 0.6994, 0.9089, 0.7607], ["O", 0.1209, 0.6711, 0.7626], ["Al", 0.5681, 0.8026, 0.7358], ["Ga", 0.035, 0.0074, 0.7302], ["O", 0.1495, 0.5733, 0.8187], ["Al", 0.8105, 0.0862, 0.7433], ["Al", 0.5027, 0.5079, 0.7151], ["O", 0.0882, 0.1875, 0.885], ["Al", 0.8126, 0.3801, 0.8776], ["O", 0.6053, 0.0306, 0.8488], ["Al", 0.3591, 0.5296, 0.7681], ["Al", 0.9831, 0.8455, 0.8359], ["Al", 0.4612, 0.6398, 0.8869], ["Al", 0.6652, 0.6433, 0.9461], ["O", 0.6518, 0.2959, 0.8567], ["O", 0.4305, 0.1856, 0.7606], ["O", 0.6023, 0.4281, 0.8087], ["O", 0.1965, 0.1386, 0.7963], ["O", 0.3442, 0.5533, 0.9163], ["Al", 0.7683, 0.1514, 0.8315], ["O", 0.917, 0.2807, 0.7476], ["O", 0.0877, 0.2113, 0.7125], ["Ga", 0.1675, 0.5182, 0.9355], ["O", 0.3174, 0.8492, 0.9086], ["Ga", 0.3991, 0.9037, 0.6886], ["Ga", 0.1744, 0.0309, 0.9441], ["Al", 0.7849, 0.2981, 0.7673], ["Al", 0.5462, 0.1258, 0.8721], ["Al", 0.8442, 0.9841, 0.9462], ["O", 0.6129, 0.8107, 0.8188], ["O", 0.0064, 0.0159, 0.9615], ["O", 0.2981, 0.6905, 0.9598], ["Al", 0.2844, 0.5511, 0.835], ["O", 0.1144, 0.9325, 0.7576], ["O", 0.0089, 0.7325, 0.8126], ["Al", 0.3431, 0.1528, 0.6951], ["O", 0.1739, 0.0306, 0.7026], ["O", 0.4845, 0.4842, 0.7552], ["O", 0.795, 0.6064, 0.9605], ["O", 0.404, 0.7006, 0.7545], ["O", 0.6447, 0.6529, 0.9095], ["Ga", 0.8327, 0.5332, 0.6714], ["Al", 0.6523, 0.1423, 0.9426], ["O", 0.1999, 0.385, 0.9586], ["O", 0.1096, 0.0116, 0.8496], ["Al", 0.2863, 0.3221, 0.8744]]}, "definitions": "The barrier for holes is the channel's valence edge less the insulator's, and that for electrons is the insulator's conduction edge less the channel's. By our own rule, the glass's valence edge passes over one filled level for every 20 anions, which in oxides usually puts it 0.2 to 0.7 eV under the highest, and with nitrogen can put it further. Its conduction edge passes over up to as many empty levels that are spread over fewer than ten atoms.", "run_times": ["r²SCAN and HSE06 on the channel's crystal (4 atoms): 11 s on 16 vCPUs (Intel Xeon).", "melt, quench and vibrations of the glass with PET-MAD, 6 runs (125 atoms): 2,874 to 4,564 s each on 4 vCPUs (AMD EPYC).", "r²SCAN relaxation of the glass in the DFT code, 6 runs (125 atoms): 117 to 201 s each on 16 vCPUs (AMD EPYC).", "levels of the glass in the DFT code, once with HSE06 and twice with dielectric-dependent PBE0, 6 runs (125 atoms): 174 to 413 s each on 16 vCPUs (AMD EPYC, Intel Xeon).", "melt and quench of the insulator on the channel with PET-MAD, 10 runs (302 atoms): 736 to 3,460 s each on 16 vCPUs (AMD EPYC, Intel Xeon).", "r²SCAN relaxation of the stack in the DFT code, 10 runs (392 atoms): 294 to 611 s each on 16 vCPUs (AMD EPYC, Intel Xeon)."]}